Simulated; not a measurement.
{"title": "HF turning OH into H₂O, with H₂O as the proton's relay, on hydroxylated anatase TiO₂(001), with 4.7 terminal OH per nm²", "sort": "an anion's removal by an acid", "process": "chemical etching, by neutral molecules or atoms in a vacuum, with no ions, light or solvent", "equation": "*Ti + *OH + HF(g) + H₂O(g) → *Ti–F + H₂O(g) + H₂O(g)", "notation": "A star marks an atom that is bound to the rest of the solid, a dot a dangling bond, and (g) one molecule or atom in the gas.", "surface": "hydroxylated anatase TiO₂(001), with 4.7 terminal OH per nm².", "molecules": ["HF, hydrogen fluoride", "H₂O, water"], "series": [{"series": "A molecule parts over two of the surface's atoms (the proton's relay: H₂O; the surface: hydroxylated anatase TiO₂(001), with 4.7 terminal OH per nm²; the atoms to which its halves are drawn: Ti and OH)", "what_changes": "the etchant", "here": "HF"}, {"series": "A molecule parts over two of the surface's atoms (the etchant: HF; the surface: hydroxylated anatase TiO₂(001), with 4.7 terminal OH per nm²; the atoms to which its halves are drawn: Ti and OH)", "what_changes": "the proton's relay", "here": "H₂O"}, {"series": "A molecule parts over two of the surface's atoms (the etchant: HF; the proton's relay: H₂O; the atoms to which its halves are drawn: a cation and OH)", "what_changes": "the surface and its site", "here": "hydroxylated anatase TiO₂(001), with 4.7 terminal OH per nm²; Ti and OH"}], "method": {"slab": "The slab was cut from the bulk crystal, with 4 trilayers, of which the lowest 2 are held. Split water has opened every third row of its Ti–O–Ti bridges, at places that were sought with the learned potential PET-MAD and ranked in r²SCAN+rVV10. Its back has the same ending, which is held too. For this record DFT relaxed all but the 63 held atoms of the slab's 126 (Ti₃₆H₁₂O₇₈), in a periodic cell of 11.33 by 11.33 Å at 90° (1.28 nm²) that is 27.5 Å high.", "dft": "Plane-wave PAW DFT, with a cutoff of 570 eV (around which the plane waves fade out), a 2×2 mesh of k-points shifted from Γ by 0.5 and 0.5 of a step, Gaussian smearing of 0.01 eV and a dipole correction. Each gas is one molecule in a box, at the same cutoff. Structures were converged on r²SCAN+rVV10's own forces, to 0.03 eV/Å unless a doubt says otherwise, by our optimiser, in which a learned potential only chooses the next point. Each energy is then a single point with a search for lower electronic states, magnetic ones included. The values in HSE06-D3(BJ), rev-vdW-DF2, RPBE and ωB97M-V are such single points on r²SCAN+rVV10's structures, and not those methods' own minima or saddles. RPBE has no dispersion term, so can put a state that dispersion binds, as it does a large adsorbed molecule, far too high.", "search": "Paths were searched with the potential PET-MAD (PET-MAD-S 1.6, learned from r²SCAN without spin), with D3(BJ) added. From 3 choices of reacting atoms it relaxed 215 poses with the bonds half made, tried to climb from 35 of them to saddles, and drove the bonds from 16 other starts, and found 37 paths, repeats included. The choices were of these sorts: over two bonded atoms; over two atoms that aren't bonded. 8 of the lowest paths were then tried in DFT. The record gives one that runs downhill from the gas if there is one, and otherwise the lowest, preferring those without side reactions. Each saddle has a negative curvature in DFT, and was followed down on both sides. A lower path, or another reaction altogether, may exist. Any barrier between the gas and the path's start wasn't searched for in DFT. Beside those counts, a second search from 39 new starts, with another learned potential, offered DFT two further paths. The lowest product was also sought by a second search, from new starts.", "zero_point_terms": "They are harmonic, from the vibrations of 19 atoms at and around the reacting bonds, with all the others held.", "warnings": "The optimiser's points go through the program's interface for dynamics, which can warn of a trajectory's energy whenever the search jumps to an unrelated structure. A real change of electronic state at a given structure shows against its single point, and is then listed as a doubt."}, "known_errors": ["This sort of step hasn't been checked against measurements. Where 17 saddles from the same search were set against experiments, mostly for small molecules on silicon and metals, r²SCAN+rVV10's energy from the gas was off by 0.38 eV on average (70% of their mean size), and too low in 16.", "In a random 44 steps with a whole barrier, a harder search from another seed moved that by a mean 0.04 eV (3%), and lowered no highest saddle by over 0.05 eV, but in two it found only a barrier 0.3 or 0.5 eV (5 or 48%) higher. Of eight with a partial or stray path, it lowered one by 1.05 eV (75% of those barriers' mean). Of 11 with no barrier, it gave a saddle in one. ", "Energies are electronic ones, extrapolated to no smearing, with no zero-point, thermal or entropy terms and no spin–orbit coupling. They hold for this slab and coverage, and the slab's size wasn't varied for this case."], "doubts": ["Some of these results are doubtful; see the notes after them."], "reacting_bonds": {"mechanism_searched": "The molecule's F goes to Ti. Its H goes to OH, which leaves as H₂O. The proton goes by way of H₂O, which takes it and gives up one of its own.", "site_and_mechanism": "over two atoms that aren't bonded", "bonds_to_form": ["Ti103–F127", "O129–H128", "O117–H130"], "bonds_to_break": ["F127–H128", "O129–H130"], "bonds_free_to_break_or_stay": ["O117–Ti107"]}, "outcome": "One saddle was found on the path. The step's largest rise is from the adsorbed complex to the products apart.", "values": [{"quantity": "barrier", "definition": "The energy of the saddle less that of the adsorbed complex. The path itself starts 0.31 eV above the latter, and no barrier between those two was calculated.", "eV": {"r²SCAN+rVV10": 0.48, "HSE06-D3(BJ)": 0.66, "rev-vdW-DF2": 0.62, "RPBE": 0.89, "ωB97M-V": 0.55}, "agreement": "The slab's 4 methods with dispersion span 0.18 eV, or 38% of r²SCAN+rVV10's value.", "zero_point_term_to_add_eV": {"r²SCAN+rVV10": -0.01}}, {"quantity": "saddle's energy from the gas", "definition": "The energy of the saddle less that of the reactants apart. It's negative where the saddle lies below the gas's level.", "eV": {"r²SCAN+rVV10": -1.08, "HSE06-D3(BJ)": -0.8, "rev-vdW-DF2": -0.84, "RPBE": 0.05, "ωB97M-V": -0.74}, "agreement": "The slab's 4 methods with dispersion agree on the sign, and span 0.34 eV, or 31% of r²SCAN+rVV10's value. RPBE, without dispersion, has the opposite sign to r²SCAN+rVV10.", "zero_point_term_to_add_eV": {"r²SCAN+rVV10": 0.16}}, {"quantity": "reverse barrier, with further reactions", "definition": "The energy of the saddle less that of the path's end. It isn't that of the equation as written, since other bonds have changed too (in the path's end, O115–H120 formed, and O117–H120 parted).", "eV": {"r²SCAN+rVV10": 0.45, "HSE06-D3(BJ)": 0.47, "rev-vdW-DF2": 0.45, "RPBE": 0.44, "ωB97M-V": 0.52}, "agreement": "The slab's 4 methods with dispersion span 0.07 eV, or 16% of r²SCAN+rVV10's value.", "zero_point_term_to_add_eV": {"r²SCAN+rVV10": -0.07}}, {"quantity": "largest rise", "definition": "Each method's own largest rise from one state to a later one, between the reactants and the products, among the states that it calculated. In r²SCAN+rVV10 it's from the adsorbed complex to the products apart.", "eV": {"r²SCAN+rVV10": 1.14, "HSE06-D3(BJ)": 1.08, "rev-vdW-DF2": 1.06, "RPBE": 0.89, "ωB97M-V": 0.86}, "agreement": "The slab's 4 methods with dispersion span 0.28 eV, or 25% of r²SCAN+rVV10's value.", "zero_point_term_to_add_eV": {"r²SCAN+rVV10": -0.16}}, {"quantity": "adsorption energy", "definition": "The energy of the adsorbed complex less that of the reactants apart. It's negative where the gas binds, before it reacts. Only places near the reacting sites were searched.", "eV": {"HSE06-D3(BJ)": -1.46, "rev-vdW-DF2": -1.46, "RPBE": -0.84, "ωB97M-V": -1.29}, "zero_point_term_to_add_eV": {"r²SCAN+rVV10": 0.17}}, {"quantity": "reaction energy", "definition": "The energy of the products apart less that of the reactants apart. It's negative where the step releases energy. The surface after was relaxed from this path's end, and may not be in its lowest form.", "eV": {"r²SCAN+rVV10": -0.42, "HSE06-D3(BJ)": -0.38, "rev-vdW-DF2": -0.39, "RPBE": -0.52, "ωB97M-V": -0.43}, "agreement": "The slab's 4 methods with dispersion agree on the sign, and span 0.05 eV, or 12% of r²SCAN+rVV10's value. RPBE, without dispersion, has the same sign as r²SCAN+rVV10.", "zero_point_term_to_add_eV": {"r²SCAN+rVV10": 0.01}}, {"quantity": "reaction energy before anything leaves, with further reactions", "definition": "The energy of the path's end less that of the reactants apart. It isn't that of the equation as written, since other bonds have changed too (in the path's end, O115–H120 formed, and O117–H120 parted).", "eV": {"r²SCAN+rVV10": -1.53, "HSE06-D3(BJ)": -1.27, "rev-vdW-DF2": -1.29, "RPBE": -0.38, "ωB97M-V": -1.26}, "agreement": "The slab's 4 methods with dispersion agree on the sign, and span 0.27 eV, or 18% of r²SCAN+rVV10's value. RPBE, without dispersion, has the same sign as r²SCAN+rVV10.", "zero_point_term_to_add_eV": {"r²SCAN+rVV10": 0.23}}, {"quantity": "desorption energy of what leaves, with further reactions", "definition": "The energy of the products apart less that of the path's end. It includes the surface's relaxation afterwards, and no barrier to it was searched for. It isn't that of the equation as written, since other bonds have changed too (in the path's end, O115–H120 formed, and O117–H120 parted).", "eV": {"r²SCAN+rVV10": 1.11, "HSE06-D3(BJ)": 0.89, "rev-vdW-DF2": 0.9, "RPBE": -0.14, "ωB97M-V": 0.83}, "agreement": "The slab's 4 methods with dispersion agree on the sign, and span 0.28 eV, or 25% of r²SCAN+rVV10's value. RPBE, without dispersion, has the opposite sign to r²SCAN+rVV10.", "zero_point_term_to_add_eV": {"r²SCAN+rVV10": -0.22}}], "rate_constants": {"about": "log₁₀ of rates in s⁻¹ over one saddle at one site, by harmonic transition-state theory. Each takes its method's energies, and r²SCAN+rVV10's quantum vibrations of the atoms that the zero-point terms cover, with those under 50 cm⁻¹ raised to that. The spread is that of the methods with dispersion. It isn't the whole error, since tunnelling, other paths, anharmonic motion and the other atoms' entropy are left out. None is given where a barrier is too low for the theory, or from a molecule that the method binds by under 3kT. They haven't been checked against measurements, and aren't rates of growth or etching.", "tables": [{"of": "From the adsorbed complex over the saddle. The molecule can desorb instead, so this doesn't rank gases by how readily they react. The products lie above this saddle, so the whole step can be far slower.", "rates": [{"celsius": 25, "log10_per_second": {"r²SCAN+rVV10": 4.3, "HSE06-D3(BJ)": 1.3, "rev-vdW-DF2": 2.1, "RPBE": -2.6, "ωB97M-V": 3.2}, "spread_in_decades": 3.0}, {"celsius": 250, "log10_per_second": {"r²SCAN+rVV10": 7.7, "HSE06-D3(BJ)": 6.0, "rev-vdW-DF2": 6.5, "RPBE": 3.8, "ωB97M-V": 7.1}, "spread_in_decades": 1.7}, {"celsius": 600, "log10_per_second": {"r²SCAN+rVV10": 9.6, "HSE06-D3(BJ)": 8.5, "rev-vdW-DF2": 8.8, "RPBE": 7.2, "ωB97M-V": 9.2}, "spread_in_decades": 1.1}]}]}, "notes": ["Where two minima follow each other on the path, the saddle between them wasn't located. They can differ in conformation or in bonding.", "A separate search over sites and conformers found no product of this equation alone that lies more than 0.05 eV below this path's."], "states": {"about": "All of these are r²SCAN+rVV10's, unless a key names another method. An atom's number is its place in the cell, and a bonded neighbour is any atom within about 1.3 times the sum of the covalent radii, which at a saddle can be a mere contact. Energies count from the surface before the step, with any arriving gas far away. An imaginary wavenumber is from DFT's curvature along a direction that the optimiser's model gave, so its size is a lower limit. Stiff vibrations are the harmonic ones above 1300 cm⁻¹, of the atoms around the reacting bonds alone. A slab's gap and edges are those of the whole thin slab at its k-points, surface states and underside included, so they aren't the material's own. Those points omit Γ, so they can overstate even the slab's gap, and serve only to compare states. Where a molecule has no bound empty level, its LUMO is a state of its box. The dipole is the whole cell's, and is positive where its positive end is on top.", "in_order": [{"state": "the surface before the step", "is": "a minimum", "lengths_Å": {"O117–Ti107": 1.77}, "stiff_vibrations_per_cm": [2975, 3631], "bonded_neighbours_Å": {"Ti103": "O110 1.80, O115 1.85, O97 1.92, O93 1.94, O86 2.01", "Ti107": "O117 1.77, O114 1.80, O95 1.96, O99 1.98, O88 2.03", "O117": "H120 1.00, Ti107 1.77"}, "bader_charges_e": {"Ti103": 2.32, "Ti107": 2.31, "O117": -1.17}, "gap_eV": {"r²SCAN+rVV10": 3.1, "HSE06-D3(BJ)": 4.25}, "band_edges_from_the_vacuum_eV": {"r²SCAN+rVV10": {"highest_filled": -8.0, "lowest_empty": -4.9}, "HSE06-D3(BJ)": {"highest_filled": -8.79, "lowest_empty": -4.54}}, "dipole_e_Å": 0.01}, {"state": "the first arriving gas", "is": "a molecule of HF", "lengths_Å": {"F127–H128": 0.92}, "stiff_vibrations_per_cm": [4095], "bonded_neighbours_Å": {"F127": "H128 0.92", "H128": "F127 0.92"}, "bader_charges_e": {"F127": -0.72, "H128": 0.72}, "homo_lumo_gap_eV": {"r²SCAN+rVV10": 9.73, "HSE06-D3(BJ)": 10.74}}, {"state": "the second arriving gas", "is": "a molecule of H₂O", "lengths_Å": {"O129–H130": 0.96}, "stiff_vibrations_per_cm": [1643, 3811, 3912], "bonded_neighbours_Å": {"O129": "H130 0.96, H131 0.96", "H130": "O129 0.96"}, "bader_charges_e": {"O129": -1.14, "H130": 0.57}, "homo_lumo_gap_eV": {"r²SCAN+rVV10": 7.22, "HSE06-D3(BJ)": 7.97}}, {"state": "the adsorbed complex", "is": "a minimum off the path, the lowest that was found with the gas whole, which may lie at another site", "lengths_Å": {"O129–H128": 1.24, "F127–H128": 1.11, "O129–H130": 0.99, "F127–H122": 1.64, "F127–H124": 1.65}, "stiff_vibrations_per_cm": [1318, 1403, 1579, 1704, 2936, 3275, 3315, 3363], "bonded_neighbours_Å": {"H122": "O119 0.99", "H124": "O115 0.99", "F127": "H128 1.11", "H128": "F127 1.11, O129 1.24", "O129": "H131 0.99, H130 0.99, H128 1.24", "H130": "O129 0.99"}, "bader_charges_e": {"H122": 0.66, "H124": 0.66, "F127": -0.77, "H128": 0.69, "O129": -1.22, "H130": 0.64, "sum over the atoms from the gas": -0.01}, "gap_eV": {"r²SCAN+rVV10": 3.1, "HSE06-D3(BJ)": 4.25}, "dipole_e_Å": -0.2}, {"state": "the path's start", "is": "a minimum", "energy_eV": -1.25, "lengths_Å": {"Ti103–F127": 5.02, "O129–H128": 1.43, "O117–H130": 2.7, "F127–H128": 1.0, "O129–H130": 0.98, "O117–Ti107": 1.77}}, {"state": "intermediate 1", "is": "a minimum", "energy_eV": -1.4, "lengths_Å": {"Ti103–F127": 4.34, "O129–H128": 1.4, "O117–H130": 1.79, "F127–H128": 1.02, "O129–H130": 0.98, "O117–Ti107": 1.78}}, {"state": "the saddle", "is": "a saddle", "energy_eV": -1.08, "lengths_Å": {"Ti103–F127": 2.26, "O129–H128": 1.3, "O117–H130": 1.65, "F127–H128": 1.08, "O129–H130": 0.99, "O117–Ti107": 1.79}, "angles_deg": {"H128–F127–Ti103": 118, "F127–H128–O129": 176, "H130–O129–H128": 106, "O129–H130–O117": 158, "Ti107–O117–H130": 137}, "imaginary_wavenumber_per_cm": 51, "stiff_vibrations_per_cm": [1415, 1622, 1723, 2539, 3220, 3252, 3508], "bonded_neighbours_Å": {"Ti103": "O110 1.80, O115 1.86, O97 1.96, O86 2.03, O93 2.07, F127 2.26", "Ti107": "O117 1.79, O114 1.79, O95 1.96, O99 1.98, O88 2.04", "O117": "H120 1.03, Ti107 1.79", "F127": "H128 1.08, Ti103 2.26", "H128": "F127 1.08", "O129": "H131 0.98, H130 0.99", "H130": "O129 0.99"}, "bader_charges_e": {"Ti103": 2.35, "Ti107": 2.3, "O117": -1.17, "F127": -0.77, "H128": 0.7, "O129": -1.22, "H130": 0.65}, "gap_eV": {"r²SCAN+rVV10": 3.04, "HSE06-D3(BJ)": 4.21}, "dipole_e_Å": -0.01}, {"state": "the path's end", "is": "a minimum", "energy_eV": -1.53, "lengths_Å": {"Ti103–F127": 1.87, "O129–H128": 0.96, "O117–H130": 1.01, "F127–H128": 3.8, "O129–H130": 1.59, "O117–Ti107": 1.81}, "stiff_vibrations_per_cm": [1624, 1656, 2904, 2976, 3039, 3455, 3851], "bonded_neighbours_Å": {"Ti103": "O110 1.80, O97 1.94, O115 2.03, O86 2.07, O93 2.08, F127 1.87", "Ti107": "O114 1.77, O117 1.81, O95 1.97, O99 1.97, O88 2.06", "O117": "H130 1.01, Ti107 1.81", "F127": "Ti103 1.87", "H128": "O129 0.96", "O129": "H128 0.96, H131 0.98", "H130": "O117 1.01"}, "bader_charges_e": {"Ti103": 2.37, "Ti107": 2.32, "O117": -1.2, "F127": -0.69, "H128": 0.59, "O129": -1.19, "H130": 0.66}, "gap_eV": {"r²SCAN+rVV10": 3.1, "HSE06-D3(BJ)": 4.26}, "dipole_e_Å": 0.16, "other_bonds_since_the_reactants": "O115–H120 formed, and O117–H120 parted"}, {"state": "the surface after the step", "is": "a minimum", "lengths_Å": {"Ti103–F127": 1.81}, "stiff_vibrations_per_cm": [3536], "bonded_neighbours_Å": {"Ti103": "O110 1.77, O93 1.92, O97 1.95, O86 1.99, F127 1.81", "Ti107": "O115 1.76, O114 1.81, O95 1.97, O99 1.99, O88 2.02", "F127": "Ti103 1.81"}, "bader_charges_e": {"Ti103": 2.34, "Ti107": 2.31, "F127": -0.68}, "gap_eV": {"r²SCAN+rVV10": 3.1, "HSE06-D3(BJ)": 4.26}, "band_edges_from_the_vacuum_eV": {"r²SCAN+rVV10": {"highest_filled": -8.2, "lowest_empty": -5.09}, "HSE06-D3(BJ)": {"highest_filled": -8.99, "lowest_empty": -4.74}}, "dipole_e_Å": -0.13, "other_bonds_since_the_reactants": "Ti107–O115 formed, and Ti103–O115 parted"}, {"state": "the first leaving gas", "is": "a molecule of H₂O", "lengths_Å": {"O117–H130": 0.96}, "stiff_vibrations_per_cm": [1643, 3812, 3912], "bonded_neighbours_Å": {"O117": "H130 0.96, H120 0.96", "H130": "O117 0.96"}, "bader_charges_e": {"O117": -1.14, "H130": 0.57}, "homo_lumo_gap_eV": {"r²SCAN+rVV10": 7.22, "HSE06-D3(BJ)": 7.97}}, {"state": "the second leaving gas", "is": "a molecule of H₂O", "lengths_Å": {"O129–H128": 0.96}, "stiff_vibrations_per_cm": [1643, 3809, 3912], "bonded_neighbours_Å": {"H128": "O129 0.96", "O129": "H128 0.96, H131 0.96"}, "bader_charges_e": {"H128": 0.57, "O129": -1.14}, "homo_lumo_gap_eV": {"r²SCAN+rVV10": 7.22, "HSE06-D3(BJ)": 7.97}}]}, "structures": {"about": "Positions in Å of the reacting groups and the atoms that hold them, with the vacuum along +z. The minima and saddles are r²SCAN+rVV10's. The slab is periodic in its plane, so two bonded atoms may be printed a cell apart.", "the path's start": "O86 3.78 5.64 13.53; O88 3.76 1.83 13.55; O93 1.89 6.04 14.98; O95 5.67 1.57 15.04; O97 5.63 5.76 15.13; O99 1.86 1.70 15.09; Ti103 3.76 6.10 15.48; Ti107 3.78 1.42 15.52; O110 3.82 7.77 16.12; O114 3.75 -0.27 16.13; O115 3.32 5.02 16.95; O117 3.84 2.49 16.94; H120 3.63 3.46 16.91; F127 6.82 5.40 19.41; H128 5.97 4.87 19.38; O129 4.74 4.17 19.22; H130 4.20 4.63 18.55; H131 4.83 3.27 18.86", "the saddle": "O86 3.80 5.59 13.64; O88 3.75 1.80 13.55; O93 1.89 6.16 14.97; O95 5.64 1.63 15.07; O97 5.71 5.72 15.10; O99 1.85 1.68 15.08; Ti103 3.84 5.96 15.64; Ti107 3.75 1.34 15.54; O110 3.80 7.69 16.13; O114 3.75 -0.35 16.12; O115 3.00 4.62 16.61; O117 3.70 2.30 17.05; H120 3.34 3.25 16.91; F127 5.04 5.75 17.54; H128 5.21 4.75 17.92; O129 5.49 3.59 18.41; H130 4.78 2.97 18.09; H131 6.29 3.20 18.01", "the path's end": "O86 3.78 5.55 13.61; O88 3.76 1.81 13.56; O93 1.88 6.20 14.98; O95 5.66 1.63 15.08; O97 5.68 5.97 15.01; O99 1.87 1.67 15.13; Ti103 3.84 5.98 15.64; Ti107 3.77 1.37 15.56; O110 3.76 7.71 16.14; O114 3.78 -0.32 16.09; O115 2.83 4.30 16.17; O117 3.89 2.28 17.12; H120 3.26 3.64 16.79; F127 4.68 5.47 17.23; H128 5.87 2.68 19.52; O129 5.82 2.00 18.84; H130 4.59 2.16 17.83; H131 6.62 2.11 18.28"}, "notes_on_the_results": {"doubts": ["The spacing of the opened rows is this cell's, and the slab leaves out the real clean face's reconstruction. One OH in six gives no hydrogen bond.", "By the path's end, O115–H120 formed, and O117–H120 parted too. The equation doesn't show that, and the energies include it."]}, "run_times": ["search for the step's paths with the learned potential PET-MAD and D3(BJ) (131 atoms): 6,584 s on 16 vCPUs (AMD EPYC).", "starts for a second search with the learned potential PET-MAD and D3(BJ) (131 atoms): 339 s on 8 vCPUs (Intel Xeon).", "searches for saddles and their ends with a learned potential, and not DFT (131 atoms): 80 s on one shared H100.", "single points on a second search's paths with the learned potential PET-MAD and D3(BJ) (131 atoms): 583 s on 4 vCPUs (AMD EPYC).", "r²SCAN+rVV10 relaxation, with the learned potential PET-MAD choosing the steps, 14 runs (125 to 131 atoms): 90 to 472 s each on 16 vCPUs (AMD EPYC, Intel Xeon).", "r²SCAN+rVV10 single point, with a search for lower electronic states, 18 runs (125 to 131 atoms): 239 to 739 s each on 16 vCPUs (AMD EPYC, Intel Xeon).", "r²SCAN+rVV10 relaxation of a molecule in the DFT code, with the learned potential PET-MAD choosing the steps, 4 runs (2 to 3 atoms): 11 to 25 s each on 8 vCPUs (AMD EPYC, Intel Xeon).", "r²SCAN+rVV10 single point of a molecule in the DFT code, with a search for lower electronic states, 4 runs (2 to 3 atoms): 12 to 24 s each on 8 vCPUs (AMD EPYC, Intel Xeon).", "r²SCAN+rVV10 search for saddles and their ends in the DFT code, with the learned potential PET-MAD choosing the steps (131 atoms): 8,905 s on 16 vCPUs (Intel Xeon).", "search for the lowest product with the learned potential PET-MAD and D3(BJ), 2 runs (128 to 131 atoms): 292 to 570 s each on 16 vCPUs (AMD EPYC, Intel Xeon).", "first guesses at the step's saddles with the learned potential PET-MAD and D3(BJ) (128 atoms): 331 s on 16 vCPUs (Intel Xeon).", "relaxations with a learned potential, and not DFT (125 atoms): 28 s on one shared H100.", "checks of the proposed structures with the learned potential PET-MAD and D3(BJ) (128 atoms): 79 s on 8 vCPUs (AMD EPYC).", "relaxations with the learned potential PET-MAD and D3(BJ) (125 atoms): 110 s on 8 vCPUs (AMD EPYC).", "rev-vdW-DF2 single point of a molecule in the DFT code, with a search for lower electronic states, 4 runs (2 to 3 atoms): 9 to 29 s each on 8 vCPUs (AMD EPYC, Intel Xeon).", "RPBE single point of a molecule in the DFT code, with a search for lower electronic states, 4 runs (2 to 3 atoms): 6 to 10 s each on 8 vCPUs (AMD EPYC).", "HSE06-D3(BJ) single point of a molecule in the DFT code, with a search for lower electronic states, 4 runs (2 to 3 atoms): 12 to 19 s each on 8 vCPUs (AMD EPYC, Intel Xeon).", "ωB97M-V single point of a molecule in the DFT code, with a search for lower electronic states, 4 runs (2 to 3 atoms): 30 to 91 s each on 8 vCPUs (AMD EPYC, Intel Xeon).", "rev-vdW-DF2 single point, with a search for lower electronic states (126 atoms): 297 s on 16 vCPUs (AMD EPYC).", "RPBE single point, with a search for lower electronic states (126 atoms): 104 s on 16 vCPUs (AMD EPYC).", "HSE06-D3(BJ) single point, with a search for lower electronic states (126 atoms): 32 s on one H200.", "ωB97M-V single point, with a search for lower electronic states (126 atoms): 100 s on one H200.", "rev-vdW-DF2 single points on 4 structures in the DFT code, with a search for lower electronic states (131 atoms): 554 s on 16 vCPUs (AMD EPYC).", "RPBE single points on 4 structures in the DFT code, with a search for lower electronic states (131 atoms): 595 s on 16 vCPUs (AMD EPYC).", "HSE06-D3(BJ) single points on 4 structures in the DFT code, with a search for lower electronic states (131 atoms): 142 s on one H200.", "ωB97M-V single points on 4 structures in the DFT code, with a search for lower electronic states (131 atoms): 393 s on one H200.", "r²SCAN+rVV10 force constants by finite differences in the DFT code, 5 runs (125 to 131 atoms): 2,144 to 2,498 s each on 16 vCPUs (AMD EPYC, Intel Xeon).", "r²SCAN+rVV10 force constants by finite differences in the DFT code, 4 runs (2 to 3 atoms): 25 to 52 s each on 8 vCPUs (AMD EPYC, Intel Xeon)."]}